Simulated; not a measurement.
{"formula": "La2MoTe3O12", "space_group": "Pnma", "property": "Bader charges", "method": {"name": "r²SCAN, with Bader's analysis of the density", "program": "our DFT code", "known_error": "In our tests on over 100 crystals, our DFT code's and VASP's mean charges of an element differed by 0.01 e in the median, and by about 0.3 e at most, in perchlorates, where our DFT code's match a calculation with all the electrons."}, "notes": ["Sites are numbered by element in the order of the structure's list, and are given only where an element's atoms differ by 0.05 e or more.", "A Bader charge is not an oxidation state: in a salt it's usually smaller, and in an alloy it also counts how the atoms share the space.", "Our own script averages the atoms' charges, and gives any maximum of the density on a bond between two like atoms of a non-metal or metalloid to those atoms.", "The values leave out spin–orbit coupling.", "The remaining notes are on the crystal's structure and ground state.", "In a wide-gap oxide of Ti, V, Nb, Ta, Mo or W, the gap in r²SCAN is typically 0 to 15% below the measured edge of absorption, by our tests."], "values": {"mean_charges_e": {"La": 2.29, "Mo": 2.7, "Te": 2.36, "O": -1.2}, "charges_of_unlike_sites_e": {"O1": -1.27, "O2": -1.01, "O3": -1.26, "O4": -1.13, "O5": -1.23, "O6": -1.09, "O7": -1.26, "O8": -1.26}, "mean_basin_volumes_Å3": {"La": 17.8, "Mo": 11.2, "Te": 20.1, "O": 15.5}}, "structure": {"cell": {"a": 7.378, "b": 11.71, "c": 13.64}, "sites": [["La", "8d", 0.0944, 0.084, 0.1303], ["Mo", "4c", 0.3566, 0.25, 0.5952], ["Te", "4c", 0.0345, 0.25, 0.3801], ["Te", "8d", 0.1563, 0.5446, 0.3785], ["O", "4c", 0.0126, 0.25, 0.2433], ["O", "4c", 0.1215, 0.25, 0.5834], ["O", "4c", 0.2886, 0.25, 0.0873], ["O", "4c", 0.4503, 0.25, 0.4737], ["O", "8d", 0.0246, 0.5684, 0.6003], ["O", "8d", 0.0719, 0.6274, 0.1609], ["O", "8d", 0.1764, -0.0024, 0.9725], ["O", "8d", 0.2271, 0.5406, 0.7813]], "relaxed_in": "r²SCAN", "starting_structure": "a measured one from the Crystallography Open Database"}, "ground_state": {"method": "r²SCAN", "program": "our DFT code", "energy_above_hull_meV_per_atom": 0, "magnetic_order": "none"}, "run_times": {"this_property": ["Our DFT code, r²SCAN single point with Bader charges (72 atoms, 54 k-points): 97 s on 16 vCPUs (AMD EPYC)."]}}